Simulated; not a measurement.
{"about": "The threshold displacement energy is the least kinetic energy that one atom of a crystal has to be given for a defect to be left behind. It decides which ions and electrons damage the crystal in plasma etching, ion implantation and electron microscopy, and it depends strongly on the direction of the kick.", "case": "P, bonded to 4 Ga, in GaP (zinc blende structure), kicked in one direction (random direction 3, along [0.32 −0.48 1], 26° from pointing at a bonded neighbour)", "series": ["Displacing P, bonded to 4 Ga, in GaP (zinc blende structure), as the kick's direction (indexed in cubic axes) changes", "Displacing an atom X, bonded to 4 A, in crystals AX of the zinc blende structure, with the kick's direction fixed (random direction 3, along [0.32 −0.48 1], 26° from pointing at a bonded neighbour), as the crystal changes"], "method": "Born–Oppenheimer molecular dynamics in r²SCAN, in VASP (plane waves to 300 eV, the PAW files Ga, P, one mean-value k-point, no spin, and Gaussian smearing of 0.1 eV), in a cell of 144 atoms at the lattice constants of r²SCAN. One atom of the relaxed crystal is given the kick, and our own velocity Verlet integrator moves the atoms on VASP's forces. Friction on the half of the atoms that lie farthest from the kick stands in for the rest of the crystal. A trajectory ends once every atom is back on a site of its own element, though not necessarily its first one, or once the damage has stopped changing. What is left is then relaxed, and counts as damage if an atom is still out of place and the cell lies over 0.5 eV above the perfect one. The kick is raised in strides of 20%, or more while no atom gets far, and the first stride that leaves damage is halved. Where an atom first went over 1.8 bonds and came back, at under two thirds of the threshold, the kicks 9.5% on either side are tried too.", "limits": "The nuclei are classical and start at rest, with no thermal or zero-point motion, which would blur the threshold. The electrons stay in their lowest state without spin, so excited states and doping play no part. The cell as a whole is neutral, though a vacancy and an interstitial in it can take opposite charges. Damage counts as lasting if it's still there at the end, however small the barrier to its healing, so much of it may not survive at room temperature. A stronger kick doesn't always leave more damage, and a narrow window of damage can be missed between the kicks that were tried, or below them.", "tests_of_the_method": "The cell's size, the friction and the rules for ending a trajectory were tested without DFT, on 180 thresholds in eight classical models of Si, diamond, SiC, GaN, CdTe, quartz and MgO, against longer runs in cells of about 4,000 atoms with no friction, and with the damage relaxed in both. Of the thresholds for any damage, 60% were the same and 86% within 20%, but 8% differed by over a factor of 1.5, and those for a vacancy and an interstitial did about as well. In the same models a search in steps of 9.5% found a lower window of damage in a tenth of the cases, a median 30% lower. The PAW files' errors at short range are from two free atoms' energy in r²SCAN, in VASP at 400 eV, less that with all electrons, in PySCF. Of 24 relaxed vacancy–interstitial pairs that were drawn at random (in Al2O3, AlN, GaAs, Ge, MgO, Si3N4, SiC, SiGe, SiO2), and run for 0.5 ps at about 250 K, 24 lasted. ", "lab_check": "In tetrahedral semiconductors this method passed its check against measurements. It sets r²SCAN's least threshold for a vacancy and an interstitial, over 10 to 16 directions, against one study's least threshold for each atom, as measured by irradiation with electrons: Si in Si, 10.4 against 12.9 eV (−19%, Loferski and Rappaport, Phys. Rev. 111, 432 (1958)); Ge in Ge, 9.52 against 14.5 eV (−34%, Loferski and Rappaport, Phys. Rev. 111, 432 (1958)); C in diamond, 31.1 against 35 eV (−11%, Phys. Rev. B 14, 3690 (1976)); C in SiC (3C), 18 against 21 eV (−14%, Limoge, C. R. Physique 9, 370 (2008)); As in GaAs, 10.4 against 10 eV (+4%, Barry et al., IEEE Trans. Nucl. Sci. 37, 1726 (1990)); P in InP, 10.4 against 8 eV (+30%, Massarani and Bourgoin, Phys. Rev. B 34, 2470 (1986)); Ga in GaN, 23.7 against 19 eV (+25%, IEEE Trans. Nucl. Sci. (2002)). The median error is 19%, against a pass mark of 25%. Of the 13 pairs whose measured values differ by a factor of 1.5 or more, 11 are in the right order, against a mark of 80%, and the error in their log ratios is 32% of those ratios' size, against a mark of 50%. Our rule for an empty site was changed after InP's first results had been seen. That is 7 of the 14 atoms that were planned, and the rest were left out for their cost and their little use in chips. Indium in InP wasn't among them, as its two measurements disagree (3 to 4 eV, and 6.7), but our 10.4 eV is at least 55% over both, and with 6.7 the pairs' order would just miss its mark. Our damage may be among any element and has to last only a picosecond or less, whereas a measurement is put down to one element, and sees only defects that last far longer.", "crystal_in_r²SCAN": {"name": "GaP (zinc blende structure)", "axes_in_which_directions_are_indexed_Å": {"a": [5.467, 0.0, 0.0], "b": [0.0, 5.467, 0.0], "c": [0.0, 0.0, 5.467]}, "volume_per_atom_Å³": 20.42, "masses_Da": {"Ga": 69.72, "P": 30.97}, "shortest_distance_between_the_supercell's_images_Å": 15.9, "the_struck_atom's_bonds_Å": {"Ga": [2.37, 2.37, 2.37, 2.37]}, "the_struck_atom's_Bader_charge": -0.8, "mean_Bader_charges": {"Ga": 0.8, "P": -0.8}}, "direction": {"name": "random direction 3, along [0.32 −0.48 1], 26° from pointing at a bonded neighbour", "unit_vector": [0.275, -0.418, 0.866], "atoms_near_its_line": [{"element": "Ga", "ahead_Å": 0.24, "aside_Å": 2.36}, {"element": "Ga", "ahead_Å": 2.13, "aside_Å": 1.03}, {"element": "P", "ahead_Å": 3.12, "aside_Å": 2.28}, {"element": "P", "ahead_Å": 3.51, "aside_Å": 1.62}]}, "threshold_displacement_energy_in_r²SCAN": {"for_any_lasting_damage": {"eV": 37.4, "between_eV": [35.7, 39.1]}, "for_a_vacancy_and_an_interstitial": {"eV": 41.0, "between_eV": [39.1, 42.8]}, "about": "Each is the middle of the two kicks that it lies between. The second needs an empty site: one that is left over when as many sites as possible are each given an atom of their own, within 0.8 of their shortest bond, or 0.65 for an atom of another element that has a nearer site. The second is usually sought up to three times the first, or 153 eV. The first also counts switched bonds and swapped atoms, if they cost over 0.5 eV. Either counts damage among any of the crystal's elements, and not only the struck one."}, "kicks_tried_in_r²SCAN": [{"kick_eV": 6.91, "outcome": "no damage: the crystal healed", "farthest_move_of_the_struck_atom_Å": 0.92, "most_kinetic_energy_of_another_atom_eV": 2.3, "fs": 58, "steps": 19, "drift_in_energy_as_percent_of_the_kick": 0.1}, {"kick_eV": 11.9, "outcome": "no damage: the crystal healed", "farthest_move_of_the_struck_atom_Å": 1.47, "most_kinetic_energy_of_another_atom_eV": 4.0, "fs": 398, "steps": 110, "drift_in_energy_as_percent_of_the_kick": 0.7}, {"kick_eV": 14.3, "outcome": "no damage: the crystal healed", "farthest_move_of_the_struck_atom_Å": 2.1, "most_kinetic_energy_of_another_atom_eV": 4.7, "fs": 371, "steps": 99, "drift_in_energy_as_percent_of_the_kick": 0.0}, {"kick_eV": 17.2, "outcome": "no damage: the crystal healed", "farthest_move_of_the_struck_atom_Å": 2.61, "most_kinetic_energy_of_another_atom_eV": 5.5, "fs": 316, "steps": 83, "drift_in_energy_as_percent_of_the_kick": 0.1}, {"kick_eV": 20.6, "outcome": "no damage: the crystal healed", "farthest_move_of_the_struck_atom_Å": 2.9, "most_kinetic_energy_of_another_atom_eV": 6.5, "fs": 573, "steps": 151, "drift_in_energy_as_percent_of_the_kick": 0.3}, {"kick_eV": 24.8, "outcome": "no damage: the crystal healed", "farthest_move_of_the_struck_atom_Å": 4.18, "most_kinetic_energy_of_another_atom_eV": 7.5, "fs": 934, "steps": 234, "drift_in_energy_as_percent_of_the_kick": -2.8}, {"kick_eV": 29.7, "outcome": "no damage: the crystal healed, after 2 P atoms had changed places", "farthest_move_of_the_struck_atom_Å": 5.09, "most_kinetic_energy_of_another_atom_eV": 8.6, "fs": 585, "steps": 186, "drift_in_energy_as_percent_of_the_kick": -2.1}, {"kick_eV": 35.7, "outcome": "no damage: the crystal healed, after 2 P atoms had changed places", "farthest_move_of_the_struck_atom_Å": 5.29, "most_kinetic_energy_of_another_atom_eV": 9.8, "fs": 929, "steps": 238, "drift_in_energy_as_percent_of_the_kick": -2.7}, {"kick_eV": 39.1, "outcome": "damage with no empty site (atoms between sites or sharing one: 2 P; atoms on another element's site: 1 Ga)", "farthest_move_of_the_struck_atom_Å": 8.05, "most_kinetic_energy_of_another_atom_eV": 10.5, "stored_energy_eV": 5.31, "fs": 1504, "steps": 353, "drift_in_energy_as_percent_of_the_kick": -3.3}, {"kick_eV": 42.8, "outcome": "damage (empty sites: 1 Ga; atoms between sites or sharing one: 1 Ga)", "farthest_move_of_the_struck_atom_Å": 8.01, "most_kinetic_energy_of_another_atom_eV": 11.1, "stored_energy_eV": 6.43, "fs": 1125, "steps": 304, "drift_in_energy_as_percent_of_the_kick": -2.9}], "course_of_the_weakest_damaging_kick_in_r²SCAN": {"kick_eV": 39.1, "columns": ["fs", "the struck atom's distance from its site, Å", "its kinetic energy, eV", "the cell's potential energy, eV"], "rows": [[3.63, 0.56, 36.23, 2.83], [5.15, 0.78, 32.58, 6.4], [7.63, 1.11, 23.57, 14.5], [11.66, 1.51, 18.46, 13.49], [17.68, 2.05, 21.01, 7.46], [25.81, 2.82, 17.26, 12.17], [38.16, 3.69, 12.49, 12.85], [58.14, 4.91, 9.54, 19.3], [88.44, 5.56, 0.59, 22.61], [130.88, 5.84, 0.43, 26.64], [194.32, 6.25, 0.2, 27.93], [289.85, 7.27, 0.1, 21.07], [433.76, 7.28, 0.09, 16.36], [653.52, 6.64, 0.35, 17.72], [976.95, 6.6, 0.05, 13.59], [1467.4, 6.91, 0.04, 10.43]], "highest_potential_energy": {"eV": 28.02, "as_percent_of_the_kick": 72, "fs": 189.1, "the_struck_atom's_distance_from_its_site_Å": 6.2}, "most_kinetic_energy_of_another_atom": {"element": "Ga", "eV": 10.45, "fs": 16.7}, "closest_approaches_Å": {"Ga–Ga": 2.09, "Ga–P": 1.48, "P–P": 1.66}, "error_of_the_PAW_files_for_two_free_atoms_that_close_as_percent_of_the_kick": {"Ga–Ga": 0.0, "Ga–P": 2.4, "P–P": -0.4}}, "what_it_leaves_in_r²SCAN": {"kick_eV": 39.1, "the_struck_atom_ends": "on another site of its own element, 6.8 Å from its start", "empty_sites": [], "atoms_out_of_place": 3, "those_atoms": [{"atom": "another P (number 49)", "moved_Å": 3.48, "nearest_site": "Ga", "from_that_site_Å": 1.21, "neighbours_Å": [["P", 2.15], ["P", 2.26], ["P", 2.26], ["Ga", 2.78]]}, {"atom": "another Ga (number 118)", "moved_Å": 2.36, "nearest_site": "P", "from_that_site_Å": 0.27, "neighbours_Å": [["Ga", 2.35], ["Ga", 2.35], ["Ga", 2.43], ["P", 2.52]]}, {"atom": "another P (number 19)", "moved_Å": 1.2, "nearest_site": "P", "from_that_site_Å": 1.2, "neighbours_Å": [["P", 2.15], ["Ga", 2.46], ["Ga", 2.46], ["Ga", 2.52]]}], "atoms_that_took_a_like_atom's_site": 1, "stored_energy_eV": 5.31, "stored_as_percent_of_the_kick": 14}, "what_the_weakest_kick_that_empties_a_site_leaves_in_r²SCAN": {"kick_eV": 42.8, "the_struck_atom_ends": "on another site of its own element, 6.7 Å from its start", "empty_sites": [{"element": "Ga", "from_the_struck_atom's_site_Å": 2.37}], "atoms_out_of_place": 1, "those_atoms": [{"atom": "another Ga (number 92)", "moved_Å": 4.59, "nearest_site": "P", "from_that_site_Å": 2.32, "from_the_nearest_empty_site_or_its_periodic_image_Å": 4.59, "neighbours_Å": [["P", 2.36], ["P", 2.36], ["P", 2.36], ["P", 2.44], ["Ga", 2.92], ["Ga", 2.92], ["Ga", 2.92], ["Ga", 2.94]]}], "atoms_that_took_a_like_atom's_site": 2, "stored_energy_eV": 6.43, "stored_as_percent_of_the_kick": 15}, "energies_by_method": {"about": "Single points in VASP, without spin, on the r²SCAN structures from the kick of 39.1 eV, each less the perfect cell's energy in the same method. They show how far the methods agree on the energies behind the threshold, and aren't thresholds themselves.", "potential_energy_of_its_highest_frame": {"r²SCAN": {"eV": 28.02}, "PBEsol": {"eV": 24.51, "percent_over_r²SCAN": -12.5}, "RPBE": {"eV": 25.19, "percent_over_r²SCAN": -10.1}, "HSE06": {"eV": 28.67, "percent_over_r²SCAN": 2.3}, "with_other_settings": {"r²SCAN on four k-points": {"eV": 27.95, "percent_over_r²SCAN": -0.3}}, "the_methods_agree_on_its_sign": true}, "energy_stored_in_the_relaxed_damage": {"r²SCAN": {"eV": 5.31}, "PBEsol": {"eV": 4.58, "percent_over_r²SCAN": -13.7}, "RPBE": {"eV": 4.82, "percent_over_r²SCAN": -9.3}, "HSE06": {"eV": 5.36, "percent_over_r²SCAN": 1.0}, "with_other_settings": {"r²SCAN on four k-points": {"eV": 5.3, "percent_over_r²SCAN": -0.2}}, "the_methods_agree_on_its_sign": true}, "spin": "In r²SCAN, a start from parallel moments on the atoms around the damage finds no lower state with spin."}, "projectiles_from_r²SCAN's_threshold_for_any_damage": {"about": "The least energy with which each could hand a free atom of this element 37.4 eV, in one head-on collision. These aren't a real ion's thresholds: it loses energy on its way in and pushes on several atoms at once, but in a compound can hand on more by way of another element's atom.", "ions_eV": {"H": 306.0, "He": 92.3, "B": 48.8, "F": 39.7, "Ar": 38.0, "As": 45.2, "Xe": 60.5}, "electron_keV": 384.0}, "doubts": ["Some of these results are doubtful; see the notes after them."], "structures": {"about": "Lengths are in Å, positions are Cartesian, and atoms are counted from 0.", "primitive_cell": {"symbols": ["Ga", "P"], "cell": [[0.0, 2.7334, 2.7334], [2.7334, 0.0, 2.7334], [2.7334, 2.7334, 0.0]], "positions": [[5.4668, 5.4668, 5.4668], [1.3667, 1.3667, 1.3667]]}, "struck_atom_of_the_primitive_cell": 1, "supercell_in_primitive_vectors": [[-5, 2, 2], [-2, 5, -1], [2, 1, -5]], "struck_atom_of_the_supercell": {"number": 1, "starts_at": [15.034, -9.567, -1.367]}, "supercell_after_the_kick_of_39.1_eV": {"symbols": ["Ga", "P", "Ga", "P", "Ga", "P", "Ga", "P", "Ga", "P", "Ga", "P", "Ga", "P", "Ga", "P", "Ga", "P", "Ga", "P", "Ga", "P", "Ga", "P", "Ga", "P", "Ga", "P", "Ga", "P", "Ga", "P", "Ga", "P", "Ga", "P", "Ga", "P", "Ga", "P", "Ga", "P", "Ga", "P", "Ga", "P", "Ga", "P", "Ga", "P", "Ga", "P", "Ga", "P", "Ga", "P", "Ga", "P", "Ga", "P", "Ga", "P", "Ga", "P", "Ga", "P", "Ga", "P", "Ga", "P", "Ga", "P", "Ga", "P", "Ga", "P", "Ga", "P", "Ga", "P", "Ga", "P", "Ga", "P", "Ga", "P", "Ga", "P", "Ga", "P", "Ga", "P", "Ga", "P", "Ga", "P", "Ga", "P", "Ga", "P", "Ga", "P", "Ga", "P", "Ga", "P", "Ga", "P", "Ga", "P", "Ga", "P", "Ga", "P", "Ga", "P", "Ga", "P", "Ga", "P", "Ga", "P", "Ga", "P", "Ga", "P", "Ga", "P", "Ga", "P", "Ga", "P", "Ga", "P", "Ga", "P", "Ga", "P", "Ga", "P", "Ga", "P", "Ga", "P"], "cell": [[10.9336, -8.2002, -8.2002], [10.9336, -8.2002, 8.2002], [-10.9336, -8.2002, 8.2002]], "positions": [[19.12, -5.47, 2.71], [12.35, -6.72, 4.19], [19.08, -8.22, 5.44], [15.12, -12.45, 1.38], [19.1, -10.9, 8.21], [15.04, -15.07, 4.13], [21.83, -8.2, 8.21], [17.77, -12.32, 4.1], [19.07, -13.6, 10.96], [15.04, -17.77, 6.85], [13.67, -2.7, 0.01], [9.61, -6.84, -4.06], [13.69, -5.34, 2.8], [9.58, -9.58, -1.35], [16.43, -2.7, 2.73], [12.28, -6.83, -1.22], [13.68, -8.2, 5.49], [9.66, -12.25, 1.33], [16.41, -5.46, 5.47], [13.13, -9.81, 0.54], [13.68, -10.93, 8.21], [9.56, -15.02, 4.1], [16.4, -8.18, 8.22], [12.34, -12.26, 4.01], [19.17, -5.45, 8.21], [15.02, -9.58, 4.09], [13.67, -13.7, 10.9], [9.55, -17.75, 6.84], [16.38, -10.91, 10.97], [12.3, -15.02, 6.81], [19.07, -8.21, 11.0], [15.03, -12.31, 6.83], [13.67, -16.4, 13.66], [9.57, -20.51, 9.58], [10.91, -2.7, 2.75], [6.84, -6.83, -1.37], [8.26, -8.19, 5.41], [4.09, -12.3, 1.37], [10.9, -5.41, 5.52], [6.84, -9.58, 1.36], [13.66, -2.71, 5.48], [9.48, -6.72, 1.32], [8.19, -10.95, 8.17], [4.1, -15.01, 4.11], [10.95, -8.22, 8.2], [6.87, -12.27, 4.07], [13.66, -5.47, 8.21], [9.7, -9.5, 3.97], [16.4, -2.74, 8.2], [12.89, -7.69, 0.77], [10.92, -10.95, 10.91], [6.83, -15.01, 6.83], [13.66, -8.2, 10.96], [9.6, -12.26, 6.79], [16.4, -5.44, 10.94], [12.32, -9.57, 6.83], [10.88, -13.76, 13.63], [6.85, -17.8, 9.57], [13.65, -11.03, 13.63], [9.56, -15.02, 9.55], [5.47, -5.46, 5.47], [1.36, -9.57, 1.37], [8.16, -2.71, 5.48], [4.1, -6.86, 1.34], [10.92, 0.01, 5.47], [6.8, -4.06, 1.37], [5.51, -8.2, 8.18], [1.36, -12.32, 4.14], [8.23, -5.5, 8.2], [4.1, -9.57, 4.09], [10.91, -2.72, 8.21], [6.83, -6.84, 4.09], [8.25, -8.22, 10.95], [4.1, -12.26, 6.83], [10.94, -5.47, 10.94], [6.87, -9.56, 6.78], [13.66, -2.74, 10.94], [9.6, -6.86, 6.83], [8.22, -10.96, 13.67], [3.95, -15.03, 9.58], [10.97, -8.26, 13.69], [6.8, -12.32, 9.55], [13.71, -5.47, 13.7], [9.56, -9.59, 9.55], [11.06, -10.95, 16.28], [6.79, -15.04, 12.25], [5.27, 0.03, 5.67], [1.37, -4.11, 1.36], [8.21, 2.76, 5.47], [4.1, -1.35, 1.38], [2.74, -5.51, 8.18], [-1.37, -9.55, 4.1], [5.51, -2.83, 8.21], [1.37, -6.87, 4.07], [8.17, 0.01, 8.21], [4.1, -4.16, 4.05], [2.73, -8.2, 10.93], [-1.41, -12.23, 6.81], [5.5, -5.56, 10.97], [1.36, -9.55, 6.85], [8.21, -2.73, 10.95], [4.12, -6.85, 6.82], [10.92, 0.0, 10.91], [6.89, -4.16, 6.84], [5.47, -8.22, 13.68], [1.35, -12.26, 9.58], [8.21, -5.46, 13.67], [4.13, -9.55, 9.56], [10.94, -2.7, 13.66], [6.88, -6.87, 9.58], [8.18, -8.21, 16.39], [4.14, -12.23, 12.34], [10.86, -5.34, 16.39], [6.87, -9.56, 12.32], [8.26, -10.91, 19.09], [4.1, -15.02, 15.04], [5.49, 5.48, 5.43], [1.36, 1.36, 1.38], [3.98, -1.57, 6.96], [-1.38, -4.12, 4.09], [5.43, 2.73, 8.16], [1.35, -1.41, 4.08], [0.01, -5.47, 10.92], [-4.14, -9.56, 6.83], [2.86, -2.76, 10.81], [-1.42, -6.87, 6.82], [5.43, -0.06, 10.9], [1.34, -4.25, 6.74], [2.74, -5.45, 13.63], [-1.41, -9.55, 9.6], [5.46, -2.76, 13.66], [1.36, -6.85, 9.56], [2.73, -8.2, 16.39], [-1.39, -12.27, 12.31], [5.46, -5.47, 16.4], [1.36, -9.56, 12.31], [5.47, -8.21, 19.12], [1.37, -12.27, 15.06], [-0.01, 0.37, 10.94], [-4.09, -4.11, 6.84], [0.05, -2.7, 13.61], [-4.09, -6.81, 9.58], [0.0, -5.45, 16.38], [-4.2, -9.52, 12.4]]}}, "notes_on_the_results": {"doubts": ["At 39.1 eV the total energy drifted by -1.3 eV, or 3% of the kick."]}, "run_times": ["r²SCAN relaxation of the crystal's own cell in VASP (2 atoms): 31 s on 16 vCPUs (AMD EPYC).", "r²SCAN relaxation in VASP (144 atoms): 185 s on 32 vCPUs (AMD EPYC).", "a leg of a r²SCAN trajectory in VASP, 18 runs (144 atoms): 342 to 3,670 s each on 32 vCPUs (AMD EPYC, Intel Xeon).", "r²SCAN relaxation after a trajectory, in VASP, 2 runs (144 atoms): 376 to 1,065 s each on 32 vCPUs (AMD EPYC).", "single points in VASP (r²SCAN, PBEsol, RPBE), 3 runs (144 atoms): 103 to 147 s each on 32 vCPUs (AMD EPYC, Intel Xeon).", "single point in VASP (r²SCAN), 4 runs (144 atoms): 201 to 424 s each on 32 vCPUs (AMD EPYC, Intel Xeon).", "single points in VASP (r²SCAN, HSE06), 3 runs (144 atoms): 1,074 to 1,947 s each on 32 vCPUs (AMD EPYC, Intel Xeon).", "r²SCAN single point in VASP, with Bader's charges by critic2 (144 atoms): 121 s on 32 vCPUs (AMD EPYC)."]}